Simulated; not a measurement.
{"formula": "YRh4Si2", "space_group": "Pnma", "property": "surface energy and work function", "of": {"face": "(0 0 1)", "termination": "Rh, with Si at 0.73 Å beneath it as cut"}, "method": {"name": "r²SCAN on a slab", "program": "dft", "known_error": "In our r²SCAN tests, work functions were 0.2 eV too low on average and up to 0.7 (37 faces of 16 crystals), and five elements' mean surface energies within 21% of measurement; compounds' are untested."}, "notes": ["The surface stress is rough: in our test on one face of a metal, it went from 0.8 to 1.9 N/m with the mesh and the thickness.", "The cut parts a slightly buckled plane of atoms, and a face that ends in the whole plane can have very different values.", "The cut breaks 17.5 Rh–Rh (2.82 to 3.06 Å), 17.5 Y–Rh (3.05 to 3.13 Å), 13.1 Rh–Si (2.38 to 2.62 Å) and 8.7 Y–Si (3.00 Å) bonds per nm², for the two new faces together.", "The slab is bare and stoichiometric. A learned potential (PET-OMat) chose its cut and starting positions, from which r²SCAN relaxed it. A reconstruction may have been missed, and no other thickness was tried."], "structure": {"cell": {"a": 11.206, "b": 4.091, "c": 9.035}, "sites": [["Y", "4c", 0.1757, 0.25, 0.1492], ["Rh", "4c", -0.0002, 0.25, 0.8852], ["Rh", "4c", 0.1544, 0.25, 0.4933], ["Rh", "4c", 0.2308, 0.25, 0.8185], ["Rh", "4c", 0.4411, 0.25, 0.1734], ["Si", "4c", 0.3637, 0.25, 0.412], ["Si", "4c", 0.442, 0.25, 0.8841]], "relaxed_in": "r²SCAN", "starting_structure": "a calculated one from the Materials Cloud three-dimensional crystals database, as copied in the data set Massive Atomic Diversity", "slab": {"atoms": 56, "thickness_A": 18.1, "surface_cell": {"a": 4.09, "b": 11.21, "gamma": 90.0}}}, "values": {"surface_energy_J_per_m2": 1.87, "work_function_eV": 4.31, "tensile_surface_stress_averaged_over_directions_N_per_m": 1.8, "outer_atoms_move_out_from_slab_middle_A": {"Rh": -0.29}}, "ground_state": {"method": "r²SCAN", "program": "dft", "energy_above_hull_meV_per_atom": 8, "magnetic_order": "none"}, "notes_on_the_results": {"notes": ["Another cut of this face gives 1.83 J/m²."]}, "run_times": {"this_property": ["The learned potential PET-OMat, first guess at the structure, which DFT may not use (28 atoms): 11 s on 4 vCPUs (AMD EPYC).", "The learned potential PET-OMat, screening and relaxations of candidate slabs, 5 runs: from 48 s (at most 112 atoms, 1 face) to 5.1 min (at most 112 atoms, 12 faces) on 16 vCPUs (AMD EPYC), summing to 12 min.", "r²SCAN relaxation in a fixed cell, 4 runs (cell with vacuum): from 38 s (28 atoms, 36 k-points, 6 steps) to 3.1 min (56 atoms, 36 k-points, 5 steps) on 16 vCPUs, summing to 5.7 min.", "r²SCAN single point, 7 runs: from 56 s (28 atoms, 84 k-points, cell with vacuum) to 2.1 min (56 atoms, 70 k-points, cell with vacuum) on 16 vCPUs, summing to 10 min.", "Together these used 7.4 vCPU-hours.", "These runs were for 4 cuts of its faces together."]}}